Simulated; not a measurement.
{"formula": "Bi3O2(AsO4)2", "space_group": "P-1", "property": "band gap", "method": {"name": "HSE06, without phonons or spin–orbit coupling, but for the values that name the coupling", "program": "dft", "known_error": "We have no test on such magnets, and in our tests on 44 magnetic insulators of 3d metals HSE06 missed the measured gap by 0.7 eV on average."}, "notes": ["Whether the gap is direct is judged in the zone of the magnetic cell, which is twice as large as the crystal's primitive cell and folds its bands.", "That is with the moments along c, and is only an estimate, since a magnet's band edges may be other states in the two methods.", "The remaining notes are on the crystal's structure and ground state.", "r²SCAN can choose the wrong magnetic order, or give one to a crystal that really has none."], "caution": "The crystal's structure or ground state is in some doubt; see the notes after the results.", "values": {"band_gap_eV": 0.96, "gap_type": "indirect", "least_direct_gap_eV": 1.0, "band_gap_with_spin_orbit_eV": 0.96, "sizes_of_the_largest_moments_within_atomic_spheres_μB": {"O": 0.33}}, "structure": {"cell": {"a": 6.956, "b": 7.224, "c": 9.451, "alpha": 111.63, "beta": 106.48, "gamma": 90.97}, "sites": [["Bi", "2i", 0.1997, 0.333, 0.4008], ["Bi", "2i", 0.2274, 0.1131, 0.9847], ["Bi", "2i", 0.2722, 0.7292, 0.1932], ["As", "2i", 0.237, 0.4647, 0.7938], ["As", "2i", 0.3111, 0.8663, 0.5999], ["O", "2i", 0.0601, 0.4785, 0.6328], ["O", "2i", 0.0977, 0.9432, 0.1076], ["O", "2i", 0.1155, 0.3435, 0.873], ["O", "2i", 0.1223, 0.8939, 0.6803], ["O", "2i", 0.2147, 0.385, 0.1884], ["O", "2i", 0.2626, 0.9273, 0.4372], ["O", "2i", 0.3546, 0.6827, 0.9477], ["O", "2i", 0.3819, 0.6335, 0.5418], ["O", "2i", 0.3963, 0.33, 0.7056], ["O", "2i", 0.4786, 0.0041, 0.2458]], "relaxed_in": "r²SCAN", "starting_structure": "a calculated one from the Alexandria database"}, "ground_state": {"method": "r²SCAN", "program": "dft", "energy_above_hull_meV_per_atom": 59, "band_gap_eV": 0.31, "band_gap_with_spin_orbit_eV": 0.31, "magnetic_order": "antiferromagnetic"}, "notes_on_the_results": {"notes": ["Spin–orbit coupling doesn't change the gap in r²SCAN on this structure, and so is taken not to change HSE06's.", "The coupling changes the ground state's gap by at most a third, and on average narrows its direct gaps by under a third of the least one, so the bands are taken not to be inverted by it.", "The remaining notes are on the crystal's structure and ground state.", "The ground state's band edges weren't searched for again with spin–orbit coupling, so its gap with that may be too wide.", "By the formula's charges, its Bi has a partly filled s shell, so in the real crystal those ions may split into two valences, and have no moments. In our tests the lowest forms of BaBiO₃, SrBiO₃ and BiO₂ had two Bi sites and no moments."]}, "run_times": {"this_property": ["HSE06 single point with band energies (60 atoms, 8 k-points, bands at 3 k-points, spin-polarised): 2.8 min on 32 vCPUs (Intel Xeon)."]}}